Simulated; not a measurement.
{"formula": "LaCoP", "space_group": "I4_1md", "property": "magnetocrystalline anisotropy and orbital moments", "method": {"name": "r²SCAN with spin–orbit coupling, in the projected form, by second variation, summed by tetrahedra, without the spins' canting", "program": "dft", "known_error": "On 20 ferromagnetic metals in our tests, given their measured structures and orders, it had the measured easy direction for 16 and the anisotropy constant within a factor of two for 10, but another order can reverse its sign. r²SCAN has no unique form for spins that can tilt. On 60 random magnets with small cells, in the DFT code but with smearing, older PAW data and coarser k-meshes, the spin–orbit part in its multicollinear form, which we trust less, differed from the projected form's by a median of 21%, and had the other sign for 6."}, "notes": ["The anisotropy is for 0 K, and includes the dipolar energy. We haven't tested the orbital moments against measurements.", "The remaining notes are on the crystal's structure and ground state.", "r²SCAN puts the magnetic metals Cr, Fe and Co too low in energy beside many of their compounds, so one that has been made can seem unstable, most of all where that element is among its competing phases.", "r²SCAN can give a metal moments that are too large, or that the real one lacks, and can choose the wrong order."], "caution": "Some of these results are doubtful; see the notes after them.", "structure": {"cell": {"a": 4.084, "c": 14.12}, "sites": [["La", "4a", 0, 0, 0], ["Co", "4a", 0, 0, 0.4174], ["P", "4a", 0, 0, 0.5804]], "relaxed_in": "r²SCAN", "starting_structure": "a calculated one from the Alexandria database"}, "values": {"anisotropy_constant_MJ_per_m3": 0.014, "anisotropy_energy_meV_per_magnetic_atom": 0.0053, "easy_axis": "c", "direction_is_clear_of_the_k_point_error": false, "spin_magnetisation_T": 0.2, "orbital_moments_μB": {"spins along c": {"La": -0.015, "Co": 0.082}, "spins along a": {"La": -0.016, "Co": 0.081}}}, "ground_state": {"method": "r²SCAN", "program": "dft", "energy_above_hull_meV_per_atom": 195, "magnetic_order": "ferromagnetic"}, "notes_on_the_results": {"notes": ["Spin–orbit coupling is added to the collinear state by second variation. In r²SCAN the spin moments within atomic spheres are La −0.14, Co 1.41 μB.", "The easy axis comes out as c. Spins at right angles to it, along a, cost 0.0053 meV per magnetic atom more, so K = 0.0144 MJ/m³, to within about 0.0113 from the k-points and how they are summed. K is too near its error, so which direction is easier isn't settled.", "In meV per magnetic atom, the energy along a less that along c is made of +0.0066 from spin–orbit coupling in second variation with smearing, −0.0026 from removing the smearing and +0.0014 from the dipolar fields between the atoms (without a sample's shape). Half the change in each element's spin–orbit energy is La −0.0005, Co −0.0033, P +0.0105. That splits what two elements cause together equally between them, and would add up to the first part if second order were exact.", "Orbital moments are means over a site's atoms, projected on orthogonalised (Löwdin) atomic orbitals, in second variation, and positive where parallel to the atom's spin.", "The anisotropy field 2|K|/M would be 0.181 T and the hardness 0.67, but no field, magnetic hardness or energy product is given as a value, since K's sign isn't settled.", "The dipolar part is summed over the spin density of the run without spin–orbit coupling. It leaves out each atom's field on itself, taking an atom to be all the points that lie nearest to it. With touching spheres as the atoms, it would be +0.0036 meV per magnetic atom, in place of +0.0014.", "In its projected form, r²SCAN sees the spin density only along the direction that is being tested, so a tilt of the spins away from that direction has no exchange field. Symmetry lets the spins cant when they lie along some of these directions. The projected form leaves out the energy of that canting, which can exceed the whole anisotropy, and reverse its sign.", "The finest k-mesh has 3,888 points. The directions' energies are summed on it by tetrahedra, which have no smearing but converge more slowly with the k-mesh. The density, the spin and orbital moments and the elements' shares have a Gaussian smearing of 0.1 eV. The PAW data and the cutoff, of 561 eV, are the defaults of the DFT code."]}, "run_times": {"this_property": ["r²SCAN single point (6 atoms, 486 k-points, spin-polarised): 29 s on 4 vCPUs (Intel Xeon).", "NumPy and SciPy, dipolar sum over the spin density: 2 s on 4 vCPUs (Intel Xeon).", "r²SCAN single point with force-theorem magnetic anisotropy, continued from the converged state (6 atoms, 486 k-points, 3,888-point k-mesh for the non-self-consistent bands, spin-polarised): 2.8 min on 4 vCPUs (Intel Xeon).", "Together these used 13 vCPU-minutes."]}}